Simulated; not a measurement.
{"material": "amorphous SiO₂/largely crystalline HfO₂ with an oxide layer of 75% Ti and 25% Nb", "family": "dipole layers between amorphous silica and largely crystalline hafnia", "design": {"dopant": "Ti", "codopant": "Nb", "share": 25}, "added_cations_1e14_per_cm2": {"Nb": 1.81, "Ti": 5.44}, "method": "Learned potentials made this structure. NEP89 quenched the two films, and PET-MAD relaxed them, and then, with every mass set to 25 u, melted the middle of the stack at 5000 K, held it at 3200 K for 4.5 ps, cooled it to 1400 K in 9 ps and then to 100 K, and relaxed it. r²SCAN at 500 eV (PAW, Γ point, dipole correction) then relaxed it for up to 12 steps, towards 0.12 eV/Å. Atoms tagged 0 stayed where the potentials put them, and those tagged 2 moved as one body. The undoped stacks' and crystalline oxides' values were calculated beforehand in the DFT code, with the same PAW files. A threshold shift is the vacuum step of a blank, which is the same stack with a layer of HfO₂, less this stack's.", "check_against_measurements": "This method missed its check: for six elements, differences between mean shifts were 0.32 V off, where 0.25 was allowed and predicting no change gives 0.44. That supports a large change's direction, and not its size. The other quantities are unchecked. No measured shift was compared for Nb. Measured with Ti alone, in other stacks: about +0.25 V for 1 nm of its oxide (Maeng et al., Applied Physics Letters 96, 082905, 2010).", "limits": "There is no silicon channel, gate metal or fixed charge, and the layer was put at the interface by hand. The potentials have no explicit long-range electrostatics. PET-MAD's energies favour large dipoles more than r²SCAN's do, so it probably exaggerates differences between layers. The slab's free faces can set its gap. The melt's height is fixed by an assumed volume for each oxide, which the added thickness mostly repeats.", "note": "This is one small glass. Its step scatters from glass to glass by 0.6 to 1.2 V, depending on the layer, so only the mean of many is a prediction. A state's shares are as the DFT code divides it among the atoms, and another division would give other shares.", "zero_of_the_shifts": "The blank only adds HfO₂ to HfO₂, which should shift nothing, yet its vacuum step lies 0.26 ± 0.05 V from that of the stack with no layer, for an unknown cause. So the zero of these shifts is unsure by about that much, and those from the blank were mostly more negative than the measured ones. This layer's mean shift is negative from the blank and positive from the stack with no layer, so the calculation doesn't show which way it moves a threshold.", "threshold_shift_of_all_cells_V": {"mean": -0.107, "standard_error": 0.066, "cells": 125, "mean_from_the_stack_with_no_layer": 0.155}, "r2SCAN": {"vacuum_step_hafnia_less_silica_eV": -1.846, "slab_gap_eV": 2.997, "highest_filled_state_shares": {"O": 0.95, "Si": 0.0, "Hf": 0.04, "Ti": 0.01, "Nb": 0.0}, "lowest_empty_state_shares": {"O": 0.23, "Si": 0.0, "Hf": 0.02, "Ti": 0.74, "Nb": 0.01}, "threshold_shift_V": 0.287, "largest_force_left_eV_per_angstrom": 0.052, "dopants": {"Nb": {"effective_coordination_number": 4.73, "oxygen_bond_angstrom": 1.928, "share_of_its_oxygens_on_Si": 0.27, "share_of_its_oxygens_on_Hf": 0.45}, "Ti": {"effective_coordination_number": 4.46, "oxygen_bond_angstrom": 1.876, "share_of_its_oxygens_on_Si": 0.17, "share_of_its_oxygens_on_Hf": 0.71}}, "Si_O_Si_bridges": 43, "oxygens_on_one_Si": 10, "O_O_bonds": 0}, "structure_from_the_learned_potentials": {"cell_angstrom": [10.5, 10.5, 29.0], "elements": "O O Si O O O O Si Si O O Si O O O Si O O Si Si Si O O Si O O O Si O O Si Si O O O O O Si Si O O O Si Si O O Si O O Si O O O O O O O O O Si O Si Si O O O O Si Si O O Si O Hf O Hf O Hf Hf O O Hf Hf O O O O Hf O O O O O O O Hf O Hf O Hf O Hf O O Hf O O Hf O O O Hf O Hf O O O O O Hf O O O Hf O O O O Hf Hf O Hf Hf Hf O O O Hf O O O O O Hf O O O Ti Ti Ti O O Ti Nb O O O O O O O O Ti Ti O Nb O O O", "tags": "0111010001010011100100100000110011000100101011101110101000011010111101111122111211212222112221121111121221112222222211111211121212211212222112221111111111111111111111111", "positions_angstrom": [[2.293, 9.936, 7.127], [7.836, 0.55, 9.85], [3.021, 5.749, 12.364], [2.012, 6.283, 15.503], [10.026, 10.475, 7.333], [2.008, 0.694, 14.665], [7.614, 9.796, 6.024], [3.198, 8.731, 6.533], [0.568, 2.601, 8.6], [3.952, 1.352, 12.578], [9.346, 1.275, 5.236], [1.156, 10.031, 13.862], [1.461, 1.271, 8.608], [9.196, 4.045, 5.367], [5.709, 3.024, 11.544], [6.753, 6.669, 9.557], [1.654, 6.448, 12.87], [6.15, 9.936, 8.179], [1.002, 10.329, 8.027], [6.991, 2.891, 12.535], [3.392, 6.002, 7.409], [3.493, 7.612, 7.686], [7.366, 4.207, 13.357], [0.441, 7.893, 5.733], [5.853, 1.203, 6.218], [0.282, 7.858, 7.374], [1.754, 5.787, 7.476], [6.083, 5.442, 6.675], [5.95, 7.941, 10.283], [5.244, 0.537, 10.552], [0.398, 6.431, 8.185], [9.341, 2.633, 6.156], [6.203, 5.643, 10.734], [3.615, 2.613, 10.096], [2.081, 8.043, 5.461], [0.166, 2.857, 7.059], [4.703, 9.292, 6.051], [3.005, 4.044, 9.646], [6.062, 10.117, 6.563], [10.09, 9.16, 5.152], [1.086, 9.667, 18.357], [6.029, 2.026, 8.678], [1.177, 7.052, 14.321], [9.2, 10.286, 5.927], [0.919, 9.507, 9.475], [1.484, 3.786, 9.166], [0.362, 9.696, 11.002], [9.614, 5.577, 7.589], [10.028, 0.558, 11.155], [4.589, 1.913, 11.167], [9.708, 2.493, 9.475], [6.267, 6.156, 8.118], [2.863, 4.906, 11.001], [4.55, 5.86, 6.208], [1.409, 9.871, 12.25], [10.116, 6.56, 5.221], [7.469, 5.895, 5.902], [5.995, 3.833, 6.679], [8.076, 2.392, 7.136], [6.314, 0.561, 9.34], [3.995, 6.97, 11.906], [9.087, 5.544, 6.012], [8.938, 1.534, 10.524], [3.85, 4.76, 8.379], [9.914, 8.406, 11.3], [9.262, 5.888, 11.858], [6.314, 7.128, 12.937], [9.578, 6.948, 10.701], [6.465, 2.39, 7.161], [8.278, 2.437, 11.671], [0.36, 6.514, 9.771], [5.547, 6.936, 11.538], [10.071, 1.918, 19.486], [8.197, 0.841, 19.736], [4.651, 0.501, 21.839], [8.143, 1.763, 23.418], [4.711, 1.048, 15.675], [1.187, 5.584, 19.714], [3.576, 5.163, 15.6], [6.389, 2.914, 23.847], [5.259, 6.31, 15.679], [6.609, 8.578, 18.554], [9.889, 4.349, 22.315], [3.31, 8.831, 17.016], [4.65, 5.751, 21.833], [9.896, 0.473, 23.792], [1.139, 0.506, 21.834], [4.645, 7.011, 23.415], [6.194, 3.8, 16.211], [6.427, 9.768, 20.212], [9.898, 8.164, 23.845], [8.146, 8.479, 22.032], [4.648, 8.478, 22.026], [4.679, 7.937, 19.023], [9.804, 4.758, 20.108], [4.644, 1.763, 23.418], [8.218, 9.952, 18.244], [4.618, 5.924, 19.537], [6.429, 6.381, 18.264], [6.317, 1.944, 16.923], [2.918, 9.756, 20.086], [1.14, 1.764, 23.416], [2.786, 6.911, 19.949], [1.14, 3.23, 22.025], [1.142, 7.014, 23.412], [9.912, 9.922, 20.196], [5.434, 10.483, 17.96], [9.713, 3.273, 17.956], [6.399, 0.473, 23.789], [4.642, 3.225, 22.023], [2.892, 5.721, 23.777], [9.896, 9.601, 22.318], [8.138, 5.757, 21.834], [2.891, 4.344, 22.312], [8.14, 3.23, 22.027], [1.134, 5.754, 21.832], [2.781, 3.33, 16.142], [2.958, 4.482, 20.135], [2.933, 1.833, 19.972], [8.763, 9.868, 15.545], [0.75, 7.295, 18.735], [2.893, 8.161, 23.843], [1.919, 1.509, 17.731], [4.88, 0.935, 19.784], [8.406, 7.598, 19.283], [6.393, 5.721, 23.791], [9.686, 8.572, 16.78], [6.393, 8.163, 23.848], [1.221, 0.712, 19.677], [6.398, 9.596, 22.32], [8.151, 0.506, 21.836], [2.998, 3.239, 18.382], [8.001, 5.652, 19.594], [6.391, 4.348, 22.317], [10.055, 4.181, 14.155], [9.89, 2.915, 23.845], [2.893, 0.472, 23.785], [8.144, 7.011, 23.419], [2.892, 2.913, 23.843], [4.818, 2.431, 18.294], [3.882, 5.113, 17.823], [1.145, 8.481, 22.021], [9.889, 5.722, 23.787], [2.896, 9.597, 22.318], [8.439, 4.856, 17.742], [6.273, 8.587, 16.529], [10.371, 2.384, 16.311], [9.838, 8.716, 18.521], [6.414, 7.709, 14.625], [4.762, 9.682, 16.317], [1.076, 4.185, 18.266], [10.084, 6.902, 14.36], [5.03, 0.688, 13.88], [8.95, 5.407, 13.702], [7.718, 6.232, 15.242], [7.768, 8.78, 14.305], [6.29, 4.81, 20.204], [8.331, 6.983, 9.642], [7.948, 2.211, 18.122], [7.474, 0.789, 15.855], [5.039, 9.346, 14.424], [10.134, 10.396, 14.275], [1.585, 1.93, 15.979], [6.745, 5.463, 16.56], [6.512, 1.822, 20.235], [2.595, 8.42, 18.752], [6.51, 1.594, 13.473], [1.609, 8.606, 14.484], [3.637, 4.92, 13.62]]}, "structure_after_r2SCAN": {"cell_angstrom": [10.5, 10.5, 29.0], "elements": "O O Si O O O O Si Si O O Si O O O Si O O Si Si Si O O Si O O O Si O O Si Si O O O O O Si Si O O O Si Si O O Si O O Si O O O O O O O O O Si O Si Si O O O O Si Si O O Si O Hf O Hf O Hf Hf O O Hf Hf O O O O Hf O O O O O O O Hf O Hf O Hf O Hf O O Hf O O Hf O O O Hf O Hf O O O O O Hf O O O Hf O O O O Hf Hf O Hf Hf Hf O O O Hf O O O O O Hf O O O Ti Ti Ti O O Ti Nb O O O O O O O O Ti Ti O Nb O O O", "tags": "0111010001010011100100100000110011000100101011101110101000011010111101111122111211212222112221121111121221112222222211111211121212211212222112221111111111111111111111111", "positions_angstrom": [[2.293, 9.936, 7.127], [7.861, 0.544, 9.832], [3.083, 5.756, 12.304], [2.156, 6.239, 15.473], [10.026, 10.475, 7.333], [2.163, 0.628, 14.59], [7.614, 9.796, 6.024], [3.198, 8.731, 6.533], [0.568, 2.601, 8.6], [3.969, 1.401, 12.552], [9.346, 1.275, 5.236], [1.25, 9.984, 13.828], [1.461, 1.271, 8.608], [9.196, 4.045, 5.367], [5.742, 3.047, 11.495], [6.786, 6.683, 9.534], [1.715, 6.408, 12.848], [6.15, 9.936, 8.179], [1.002, 10.329, 8.027], [7.015, 2.913, 12.496], [3.392, 6.002, 7.409], [3.493, 7.612, 7.686], [7.403, 4.224, 13.318], [0.441, 7.893, 5.733], [5.853, 1.203, 6.218], [0.282, 7.858, 7.374], [1.754, 5.787, 7.476], [6.083, 5.442, 6.675], [5.986, 7.969, 10.232], [5.286, 0.54, 10.564], [0.398, 6.431, 8.185], [9.341, 2.633, 6.156], [6.224, 5.668, 10.71], [3.631, 2.593, 10.062], [2.081, 8.043, 5.461], [0.166, 2.857, 7.059], [4.703, 9.292, 6.051], [3.014, 4.024, 9.625], [6.062, 10.117, 6.563], [10.09, 9.16, 5.152], [1.248, 9.615, 18.234], [6.029, 2.026, 8.678], [1.272, 6.99, 14.311], [9.2, 10.286, 5.927], [0.929, 9.499, 9.463], [1.488, 3.781, 9.163], [0.389, 9.689, 10.989], [9.614, 5.577, 7.589], [10.054, 0.547, 11.157], [4.622, 1.931, 11.138], [9.713, 2.494, 9.477], [6.267, 6.156, 8.118], [2.894, 4.886, 10.974], [4.55, 5.86, 6.208], [1.465, 9.843, 12.214], [10.116, 6.56, 5.221], [7.469, 5.895, 5.902], [5.995, 3.833, 6.679], [8.076, 2.392, 7.136], [6.336, 0.562, 9.333], [3.998, 7.006, 11.804], [9.087, 5.544, 6.012], [8.963, 1.518, 10.519], [3.85, 4.76, 8.379], [9.935, 8.407, 11.306], [9.313, 5.876, 11.812], [6.313, 7.149, 12.876], [9.608, 6.961, 10.676], [6.465, 2.39, 7.161], [8.3, 2.421, 11.662], [0.396, 6.522, 9.767], [5.555, 6.971, 11.473], [10.224, 1.866, 19.374], [8.358, 0.785, 19.597], [4.808, 0.454, 21.712], [8.3, 1.716, 23.291], [4.784, 1.02, 15.627], [1.345, 5.54, 19.593], [3.724, 5.124, 15.504], [6.546, 2.867, 23.72], [5.378, 6.306, 15.622], [6.776, 8.533, 18.439], [10.046, 4.302, 22.189], [3.47, 8.799, 16.914], [4.807, 5.704, 21.707], [10.053, 0.426, 23.665], [1.297, 0.459, 21.708], [4.802, 6.964, 23.288], [6.28, 3.761, 16.097], [6.599, 9.716, 20.089], [10.056, 8.117, 23.718], [8.303, 8.432, 21.905], [4.805, 8.431, 21.9], [4.835, 7.896, 18.91], [9.959, 4.704, 19.983], [4.801, 1.716, 23.291], [8.389, 9.904, 18.086], [4.777, 5.873, 19.418], [6.577, 6.355, 18.17], [6.456, 1.912, 16.813], [3.078, 9.708, 19.964], [1.298, 1.717, 23.29], [2.951, 6.859, 19.835], [1.297, 3.183, 21.898], [1.299, 6.967, 23.285], [10.06, 9.869, 20.07], [5.62, 10.44, 17.859], [9.864, 3.239, 17.865], [6.557, 0.426, 23.663], [4.8, 3.178, 21.896], [3.049, 5.674, 23.65], [10.053, 9.554, 22.192], [8.296, 5.71, 21.708], [3.048, 4.297, 22.186], [8.297, 3.182, 21.9], [1.292, 5.707, 21.705], [2.912, 3.295, 16.029], [3.116, 4.432, 20.014], [3.07, 1.786, 19.858], [8.845, 9.799, 15.491], [0.916, 7.242, 18.62], [3.05, 8.114, 23.716], [2.04, 1.465, 17.618], [5.031, 0.892, 19.665], [8.568, 7.548, 19.173], [6.551, 5.674, 23.664], [9.838, 8.482, 16.668], [6.55, 8.116, 23.722], [1.374, 0.66, 19.549], [6.556, 9.549, 22.194], [8.308, 0.459, 21.71], [3.143, 3.183, 18.264], [8.159, 5.613, 19.473], [6.549, 4.301, 22.191], [10.151, 4.054, 13.964], [10.048, 2.868, 23.718], [3.05, 0.425, 23.659], [8.302, 6.964, 23.292], [3.049, 2.866, 23.716], [4.953, 2.368, 18.176], [4.051, 5.049, 17.714], [1.302, 8.434, 21.894], [10.047, 5.675, 23.66], [3.053, 9.55, 22.191], [8.563, 4.791, 17.638], [6.461, 8.562, 16.417], [10.506, 2.388, 16.205], [10.018, 8.648, 18.398], [6.555, 7.676, 14.552], [4.926, 9.662, 16.229], [1.233, 4.147, 18.154], [10.191, 6.767, 14.391], [5.056, 0.692, 13.82], [9.063, 5.327, 13.627], [7.82, 6.186, 15.162], [7.942, 8.699, 14.19], [6.451, 4.766, 20.084], [8.361, 7.002, 9.624], [8.106, 2.143, 17.98], [7.517, 0.699, 15.718], [5.168, 9.344, 14.355], [10.252, 10.387, 14.29], [1.708, 1.901, 15.869], [6.85, 5.418, 16.471], [6.669, 1.766, 20.1], [2.762, 8.367, 18.632], [6.513, 1.639, 13.453], [1.674, 8.553, 14.449], [3.777, 4.948, 13.533]]}, "run_times": ["melt and quench of 2 cells with the learned potential PET-MAD, 64 runs (169 atoms): 2,472 to 5,498 s each on 4 vCPUs (AMD EPYC, Intel Xeon).", "r²SCAN relaxation, 127 runs (169 atoms): 113 to 826 s each on 16 vCPUs (AMD EPYC, Intel Xeon).", "HSE06 single point, 4 runs (169 atoms): 507 to 950 s each on 16 vCPUs (AMD EPYC, Intel Xeon)."]}